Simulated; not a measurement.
{"formula": "TaFeRhPt", "space_group": "Pmmm", "property": "relaxed structure and formation energy", "method": {"name": "r²SCAN", "program": "dft", "known_error": "On magnetic metals in our tests, it missed measured formation enthalpies by 0.08 eV per atom and volumes by 2% on average. Its competing phases and elements may have used any of our builds. Put on one zero, their energies agreed within 0.13 meV per atom in nine of ten, but about one magnetic run in fifty ended in another state."}, "notes": ["A learned potential took the relaxation's first steps, and DFT finished it. No distortion of lower symmetry was looked for, except any that an order of spins or orbitals brings, so the crystal may be unstable against one.", "The values with spin–orbit coupling rest on a further run, with no atom moved and the spins started along c. All the others leave it out.", "The hull is built from a list of measured and predicted phases of these elements, in the same method. Most of those were relaxed by a learned potential and then loosely by DFT, which in a few left the potential's cell as it was.", "In our tests the cohesive energies of 22 transition metals missed by 0.4 eV per atom on average, and a compound carries its elements' errors in proportion.", "The states at the Fermi level are averaged over about 0.1 eV.", "Our list of phases has no other structure of this formula, so none was compared.", "r²SCAN puts the magnetic metals Cr, Fe and Co too low in energy beside many of their compounds, so one that has been made can seem unstable, most of all where that element is among its competing phases. In our tests, the formation energies of CoSb, Co₂P, Zr₂Co, HfCo₂, FeGe, FeSi and Cr₃Si lay about 0.1 to 0.2 eV per atom above measured ones, but those of Pt's alloys with Cr or Fe (CrPt₃, FePt, FePt₃ and Fe₃Pt) lay about as far below.", "r²SCAN can give a metal moments that are too large, or that the real one lacks, and can choose the wrong order."], "structure": {"cell": {"a": 3.817, "b": 3.831, "c": 3.943}, "sites": [["Ta", "1a", 0, 0, 0], ["Fe", "1d", 0.5, 0, 0.5], ["Rh", "1f", 0.5, 0.5, 0], ["Pt", "1g", 0, 0.5, 0.5]], "relaxed_in": "r²SCAN", "before_relaxation": {"source": "a calculated one from the Alexandria database", "space_group": "Pmmm", "cell": {"a": 3.827, "b": 3.871, "c": 3.944}, "sites": [["Ta", "1a", 0, 0, 0], ["Fe", "1d", 0.5, 0, 0.5], ["Rh", "1f", 0.5, 0.5, 0], ["Pt", "1g", 0, 0.5, 0.5]]}}, "values": {"formation_energy_eV_per_atom": -0.528, "energy_above_hull_meV_per_atom": 16, "cohesive_energy_eV_per_atom": 6.46, "band_gap_eV": 0.0, "states_at_fermi_level_per_eV_per_atom": 0.3, "unenhanced_sommerfeld_coefficient_mJ_per_K2_per_mol_of_atoms": 0.7, "density_g_per_cm3": 15.4, "volume_Å3_per_atom": 14.42, "magnetic_order": "ferromagnetic", "kind_of_order_is_decided_in_this_method": true, "net_moment_μB_per_formula_unit": 1.92, "formation_energy_with_spin_orbit_eV_per_atom": -0.529, "band_gap_with_spin_orbit_eV": 0.0, "states_at_fermi_level_with_spin_orbit_per_eV_per_atom": 0.31, "dimensions_of_bonding": 3, "is_polar": false, "nearest_neighbours_Å": {"Fe–Pt": 2.7, "Ta–Rh": 2.7}, "neighbours": {"Ta": "4 Rh at 2.70 Å, 4 Fe at 2.74 Å and 4 Pt at 2.75 Å [cuboctahedron]", "Fe": "4 Pt at 2.70 Å, 4 Ta at 2.74 Å and 4 Rh at 2.75 Å [cuboctahedron]", "Rh": "4 Ta at 2.70 Å, 4 Pt at 2.74 Å and 4 Fe at 2.75 Å [cuboctahedron]", "Pt": "4 Fe at 2.70 Å, 4 Rh at 2.74 Å and 4 Ta at 2.75 Å [cuboctahedron]"}, "shortest_distances_of_other_pairs_Å": {"Ta–Ta": 3.82, "Fe–Fe": 3.82, "Rh–Rh": 3.82, "Pt–Pt": 3.82}, "lowest_mixture_of_other_formulas": [{"formula": "TaRh2", "space_group": "I4_1/amd", "share_of_atoms": 0.363, "formation_energy_eV_per_atom": -0.633, "structure_is_from": "our own calculations"}, {"formula": "TaPt2", "space_group": "Cmcm", "share_of_atoms": 0.293, "formation_energy_eV_per_atom": -0.817, "structure_is_from": "the Materials Project"}, {"formula": "Fe8Pt", "space_group": "R-3", "share_of_atoms": 0.281, "formation_energy_eV_per_atom": -0.118, "structure_is_from": "our own calculations"}, {"formula": "Ta4RhPt3", "space_group": "C2/m", "share_of_atoms": 0.062, "formation_energy_eV_per_atom": -0.663, "structure_is_by_analogy": true}], "energy_above_that_mixture_meV_per_atom": 16}, "notes_on_the_results": {"notes": ["The formation energy is relative to bcc Ta, ferromagnetic bcc Fe, fcc Rh and fcc Pt."]}, "run_times": {"relaxation_and_ground_state": ["The learned potential PET-OMat, first guess at the structure, which DFT may not use (4 atoms): 9 s on 4 vCPUs (AMD EPYC).", "r²SCAN single point, 2 runs (4 atoms, spin-polarised): 12 s (150 k-points) and 26 s (700 k-points, light settings) on 4 vCPUs (AMD EPYC).", "r²SCAN relaxation, 5 runs (spin-polarised): from 8 s (4 atoms, 640 k-points, 5 steps) to 26 s (4 atoms, 3,456 k-points, 5 steps) on 16 vCPUs (AMD EPYC), summing to 77 s.", "r²SCAN single point, 15 runs (light settings): from 7 s (4 atoms, 700 k-points) to 25 s (8 atoms, 350 k-points, spin-polarised) on 4 vCPUs (AMD EPYC), summing to 3.7 min.", "r²SCAN single point, 2 runs (spin-polarised): 15 s (16 atoms, 196 k-points, light settings) and 19 s (8 atoms, 800 k-points) on 16 vCPUs (AMD EPYC).", "r²SCAN single point with band energies (4 atoms, 3,456 k-points, bands at 559 k-points, spin-polarised): 18 s on 16 vCPUs (AMD EPYC).", "r²SCAN single point with density of states (4 atoms, 2,662 k-points, spin-polarised): 17 s on 16 vCPUs (AMD EPYC).", "r²SCAN+SOC single point with density of states (4 atoms, 2,662 k-points): 41 s on 16 vCPUs (AMD EPYC).", "Together these used 68 vCPU-minutes."]}}